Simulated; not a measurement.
{"formula": "C15H13NO3", "space_group": "P-1", "property": "refractive index and optical absorption", "method": {"name": "r²SCAN+rVV10 by independent particles, moved to HSE06's gap, without excitons, local fields, phonons or spin–orbit coupling", "program": "dft", "known_error": "In our tests on three crystals of molecules or rare-gas atoms the refractive index was 6 to 9% too high, partly because their relaxed cells are denser than the measured ones."}, "notes": ["Local fields, which are strong in a molecule or a molecular ion, would lower the index most along its bonds, and can halve the birefringence, though they hardly changed a carbonate's.", "The onsets rest on HSE06's gap, which is too narrow in such crystals, and leave out excitons, which lower a real edge and so take back much of that error, or reverse it. In our two tests, that gap lay 0.3 and 0.4 eV above the measured edge of absorption.", "Coordinates of k are in the reciprocal axes of the conventional cell."], "caution": "The crystal's structure or ground state is in some doubt; see the notes after the results.", "values": {"refractive_index_at_long_wavelengths": 1.86, "electronic_permittivity": 3.46, "refractive_index_at_589_nm": 1.97, "refractive_index_at_589_nm_by_polarisation": {"nearly perpendicular to the bc plane": 1.55, "at 6° from b": 2.05, "along c": 2.26}, "birefringence_at_long_wavelengths": 0.542, "birefringence_at_589_nm": 0.713, "abbe_number": null, "onset_of_direct_absorption_at_1_per_μm_eV": 2.56, "onset_above_band_gap_eV": 0.06, "onset_of_direct_absorption_at_10_per_μm_eV": 3.08, "direct_absorption_at_589_nm_per_μm": 0, "efficiency_of_an_ideal_solar_cell_0.5_μm_thick_by_direct_absorption_percent": 9.1}, "structure": {"cell": {"a": 7.551, "b": 7.964, "c": 11.457, "alpha": 95.31, "beta": 104.28, "gamma": 117.31}, "sites": [["C", "2i", 0.1848, 0.131, 0.1579], ["C", "2i", 0.2063, 0.1448, 0.2929], ["C", "2i", 0.2421, 0.3617, 0.4621], ["C", "2i", 0.2428, 0.385, 0.7835], ["C", "2i", 0.2509, 0.5454, 0.742], ["C", "2i", 0.2533, 0.5996, 0.6247], ["C", "2i", 0.2423, 0.3797, 0.905], ["C", "2i", 0.255, 0.5454, 0.5072], ["C", "2i", 0.2524, 0.5303, 0.9837], ["C", "2i", 0.2675, 0.6996, 0.4452], ["C", "2i", 0.2618, 0.6982, 0.8219], ["C", "2i", 0.2706, 0.8391, 0.5268], ["C", "2i", 0.2642, 0.6936, 0.9424], ["C", "2i", 0.2719, 0.8515, 0.7554], ["C", "2i", 0.2841, 0.7111, 0.319], ["H", "2i", 0.0411, 0.1295, 0.1072], ["H", "2i", 0.0712, 0.0254, 0.3072], ["H", "2i", 0.1496, 0.5875, 0.2479], ["H", "2i", 0.175, -0.0042, 0.118], ["H", "2i", 0.239, 0.2689, 0.7243], ["H", "2i", 0.2382, 0.2555, 0.9384], ["H", "2i", 0.2552, 0.5226, 0.078], ["H", "2i", 0.2759, 0.9751, 0.5177], ["H", "2i", 0.2768, 0.8143, 1.0032], ["H", "2i", 0.2916, 0.8444, 0.2979], ["H", "2i", 0.3203, 0.2529, 0.1459], ["H", "2i", 0.3491, 0.1475, 0.3468], ["H", "2i", 0.4264, 0.711, 0.3132], ["O", "2i", 0.2188, 0.3259, 0.3407], ["O", "2i", 0.2492, 0.2494, 0.526], ["O", "2i", 0.2878, 0.0072, 0.7905], ["N", "2i", 0.2619, 0.7769, 0.6353]], "relaxed_in": "r²SCAN+rVV10", "starting_structure": "a measured one from the Crystallography Open Database"}, "ground_state": {"method": "r²SCAN+rVV10", "program": "dft", "energy_above_hull_meV_per_atom": 189, "magnetic_order": "none"}, "notes_on_the_results": {"notes": ["Every transition is moved up by 0.70 eV, which makes the least direct gap 2.56 eV, as in HSE06. The band gap in HSE06 is 2.50 eV, and without phonons nothing is absorbed between the two.", "The transition across r²SCAN+rVV10's least direct gap, at a point near k = (−0.17, 0.56, 0.22), is weak: its Kane energy 2|p|²/m is 0.13 eV, as a mean over polarisations. The first transition at that point whose mean Kane energy is 1 eV or more lies 1.37 eV higher.", "Some polarisation reaches 1 per μm at 2.56 eV, and at 2.82 eV all of them do, a spread of 0.26 eV. The first polarisation lies at 33° from c and the last at 55° from a, 60° apart.", "Up to 10 eV, the mean ε₂, smoothed by 0.1 eV, has 5 peaks, of which the lowest in energy and the most prominent are 1.0 at 2.9 eV, 6.4 at 4.4 eV, 2.0 at 5.8 eV and 1.8 at 6.5 eV.", "The mean index rises by 0.2473 from 656 to 486 nm, for an Abbe number of 3.9, which doesn't count, since the crystal absorbs at or near those wavelengths.", "Sunlight (AM1.5G) offers 6.2 mA/cm² above the band gap of 2.50 eV, of which a film 500 nm thick on a mirror, with no reflection at its front, absorbs 4.5 by direct transitions. With only the radiative loss of a perfect absorber with that gap, a film's efficiency would be 9.1%.", "The remaining notes are on the crystal's structure and ground state.", "Its volume ends 8% smaller than in the measured structure from which it began. The calculation leaves out thermal and zero-point expansion.", "In our tests on crystals of molecules, so narrow a gap in r²SCAN+rVV10 was typically 25 to 40% narrower than HSE06's, which may itself be too narrow."]}, "run_times": {"this_property": ["HSE06 single point with band energies (64 atoms, 18 k-points, bands at 8 k-points): 17 s on 32 vCPUs (AMD EPYC).", "r²SCAN+rVV10 single point with independent-particle optics (64 atoms, 40 k-points, 242 bands, k·p interpolation between the k-points): 56 s on 16 vCPUs (AMD EPYC).", "r²SCAN+rVV10 single point with independent-particle optics (64 atoms, 40 k-points, 1 k-point for the optics, 81 empty bands): 31 s on 16 vCPUs (AMD EPYC).", "Together these used 32 vCPU-minutes."]}}